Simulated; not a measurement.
{"formula": "Cr9FeB6", "space_group": "I4/m", "property": "magnetic moments under pressure", "method": {"name": "r²SCAN, from cells of slightly less and more volume with the shape and atoms relaxed, at 0 K", "program": "dft", "known_error": "In our tests of r²SCAN on three strongly magnetic metals, the net moment's fall with pressure was within 12% of the measured one in two of them, but three times too small in YFe₂, and in 29 crystals whose d ln m/d ln V was 1 or more, another meta-GGA found no magnetic order in half, and typically differed by a factor of two in the rest."}, "notes": ["The remaining notes are on the crystal's structure and ground state.", "r²SCAN puts the magnetic metals Cr, Fe and Co too low in energy beside many of their compounds, so one that has been made can seem unstable, most of all where that element is among its competing phases.", "r²SCAN can give a metal moments that are too large, or that the real one lacks, and can choose the wrong order."], "values": {"log_moment_slope_with_log_volume": 6.2, "hydrostatic_bulk_modulus_GPa": 238}, "structure": {"cell": {"a": 5.4, "c": 9.994}, "sites": [["Cr", "2a", 0, 0, 0], ["Cr", "16i", 0.1719, 0.3262, 0.1464], ["Fe", "2b", 0, 0, 0.5], ["B", "4e", 0, 0, 0.248], ["B", "8h", 0.1199, 0.6154, 0]], "relaxed_in": "r²SCAN", "starting_structure": "a calculated one from the Materials Project"}, "ground_state": {"method": "r²SCAN", "program": "dft", "energy_above_hull_meV_per_atom": 42, "magnetic_order": "antiferromagnetic"}, "notes_on_the_results": {"notes": ["With 2% less and more volume (steps of 0.02 in ln V), and the shape and atoms relaxed, in the same magnetic order, the pressure changes by +5.07 and −4.43 GPa, which is a bulk modulus of 238 GPa. Each 1% of volume changes a by 0.32% and c by 0.36%.", "The integral of the spin density's size, which is 0.69 μB per atom, changes by −12.12% when squeezed and by +12.67% when stretched, so d ln m/d ln V is 6.20."]}, "run_times": {"this_property": ["r²SCAN relaxation in a fixed cell, 5 runs (32 atoms, 294 k-points, spin-polarised): from 40 s (2 steps) to 66 s (4 steps) on 16 vCPUs (AMD EPYC), summing to 4.5 min."]}}